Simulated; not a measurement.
{"formula": "RaMn(SO4)2", "space_group": "C2/m", "property": "band gap", "method": {"name": "HSE06, without phonons or spin–orbit coupling, but for the values that name the coupling", "program": "dft"}, "notes": ["Whether the gap is direct is judged in the zone of the magnetic cell, which is twice as large as the crystal's primitive cell and folds its bands.", "Excitations within a partly filled d shell can absorb light far below this gap.", "That is with the moments along c, and is only an estimate, since a magnet's band edges may be other states in the two methods.", "The remaining notes are on the crystal's structure and ground state.", "Nearly all the compounds of Ra from which the hull is built are copies of like elements' compounds, so a missing competing phase is likelier than usual.", "r²SCAN+U can choose the wrong magnetic order, or give one to a crystal that really has none."], "caution": "The crystal's structure or ground state is in some doubt; see the notes after the results.", "values": {"band_gap_eV": 5.69, "gap_type": "indirect", "least_direct_gap_eV": 5.86, "band_gap_with_spin_orbit_eV": 5.69, "sizes_of_the_largest_moments_within_atomic_spheres_μB": {"Mn": 4.26}}, "structure": {"cell": {"a": 8.483, "b": 5.331, "c": 8.077, "beta": 94.61}, "sites": [["Ra", "2a", 0, 0, 0], ["Mn", "2c", 0, 0, 0.5], ["S", "4i", 0.3719, 0, 0.7137], ["O", "4i", 0.2423, 0, 0.5843], ["O", "4i", 0.3166, 0, 0.8843], ["O", "8j", 0.0284, 0.2729, 0.3015]], "relaxed_in": "r²SCAN+U (U = 1.7 eV on Mn)", "starting_structure": "a guess, made by putting other elements into a structure that a learned potential had relaxed, and scaling its cell"}, "ground_state": {"method": "r²SCAN+U", "program": "dft", "energy_above_hull_meV_per_atom": 18, "band_gap_eV": 4.68, "band_gap_with_spin_orbit_eV": 4.68, "magnetic_order": "antiferromagnetic"}, "notes_on_the_results": {"notes": ["Spin–orbit coupling doesn't change the gap in r²SCAN+U on this structure, and so is taken not to change HSE06's.", "The remaining notes are on the crystal's structure and ground state.", "The crystal's relaxation moved far from the starting structure."], "on_the_method": {"known_error": "We have no test on such salts of divalent manganese, and in our tests on ten ionic halides without moments, to which it gave 4 to 6 eV, HSE06 was 1.1 to 2.6 eV narrower than the measured band gap."}}, "run_times": {"this_property": ["HSE06 single point with band energies (24 atoms, 16 k-points, bands at 5 k-points, spin-polarised): 34 s on 32 vCPUs (Intel Xeon)."]}}